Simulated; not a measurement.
{"formula": "KNaSe", "space_group": "Pnma", "property": "dielectric response", "method": {"name": "r²SCAN perturbation theory for the field, and r²SCAN+rVV10 finite displacements for the vibrations, at 0 K", "program": "dft", "known_error": "In our tests against measurements, in r²SCAN, electronic permittivities of main-group and closed-shell compounds were typically 4% too high (65 crystals), and static ones under 20 were 4% off (85, mostly measured at room temperature)."}, "notes": ["The indices and the reflectance, at normal incidence, hold well below the gap and above the vibrations, and the polarisability is by Clausius and Mossotti's relation. A single permittivity is a mean over directions, and the single index and the reflectance follow from the mean electronic permittivity. The principal indices are listed lowest first, and the birefringence is their spread.", "Tensors have x along a and y in the plane of a and b, and a Born tensor is that of the atom at its site's listed position, with a row for each direction of the field.", "The listed frequencies are harmonic, at Γ and transverse, with each degenerate set given once. Stability away from Γ wasn't calculated.", "The remaining notes are on the crystal's structure and ground state.", "The gap in r²SCAN+rVV10 is typically 20 to 30% too narrow, by our tests."], "structure": {"cell": {"a": 8.005, "b": 4.789, "c": 8.571}, "sites": [["K", "4c", 0.0108, 0.25, 0.1867], ["Na", "4c", 0.1471, 0.25, 0.5758], ["Se", "4c", 0.2801, 0.25, 0.8958]], "relaxed_in": "r²SCAN+rVV10", "starting_structure": "a measured one from the Crystallography Open Database"}, "values": {"static_permittivity": 7.55, "electronic_permittivity": 3.63, "ionic_permittivity": 3.92, "refractive_index": 1.91, "principal_refractive_indices": [1.9, 1.904, 1.912], "birefringence": 0.012, "reflectance_below_the_gap": 0.097, "electronic_polarisability_Å3_per_formula_unit": 9.16, "static_permittivity_tensor": [[7.54, 0, 0], [0, 7.22, 0], [0, 0, 7.88]], "electronic_permittivity_tensor": [[3.62, 0, 0], [0, 3.61, 0], [0, 0, 3.66]], "born_charges_e": [{"site": "K", "mean": 1.06, "tensor": [[1.07, 0, -0.01], [0, 1.06, 0], [0.02, 0, 1.04]]}, {"site": "Na", "mean": 0.96, "tensor": [[0.93, 0, 0.05], [0, 0.97, 0], [0.03, 0, 0.98]]}, {"site": "Se", "mean": -2.02, "tensor": [[-2.0, 0, -0.05], [0, -2.02, 0], [-0.1, 0, -2.02]]}], "infrared_active_frequencies_cm-1": [84, 87, 110, 115, 120, 126, 133, 156, 176, 180, 192, 197], "permittivity_that_each_adds": [0.04, 0.0, 0.87, 0.39, 0.82, 0.49, 0.22, 0.41, 0.13, 0.39, 0.16, 0.02], "other_optical_frequencies_cm-1": [62, 77, 83, 90, 92, 99, 103, 104, 110, 110, 113, 116, 121, 138, 162, 174, 176, 180, 188, 191, 197], "highest_polar_longitudinal_frequency_cm-1": 218}, "ground_state": {"method": "r²SCAN+rVV10", "program": "dft", "energy_above_hull_meV_per_atom": 0, "magnetic_order": "none"}, "notes_on_the_results": {"notes": ["Of the 3.92 that the ions add to the mean permittivity, 0.87 comes from the vibration at 110 cm⁻¹ (kinetic energy 66% K and 27% Se), 0.82 from that at 120 cm⁻¹ (70% K and 28% Se) and 0.49 from that at 126 cm⁻¹ (63% Se and 30% K). The polar vibrations' mean frequency, weighted by what each adds and taken over inverse squares, is 127 cm⁻¹.", "The lowest optical vibration's kinetic energy is 71% Se and 21% K, and the highest one's 78% Na and 19% K.", "The structure's symmetry forbids piezoelectricity."]}, "run_times": {"this_property": ["r²SCAN+rVV10 finite-difference Γ-point phonons with their ground state (12 atoms, 54 k-points): 81 s on 16 vCPUs (Intel Xeon).", "r²SCAN DFPT permittivity and Born charges with their ground state (12 atoms, 54 k-points, further k-points of its own for the field's response): 22 s on 16 vCPUs (AMD EPYC).", "Together these used 27 vCPU-minutes."]}}